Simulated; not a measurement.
{"formula": "CeTa2VO8", "space_group": "C2/m", "property": "effective masses", "method": {"name": "r²SCAN+U without spin–orbit coupling or phonons, as the bare bands' conductivity masses, averaged over each edge's carriers at 300 K", "program": "The DFT code and BoltzTraP2 26.3.1", "known_error": "Our tests don't cover masses that fail their checks, or that are from a gap under 0.1 eV."}, "notes": ["Carrier masses, by BoltzTraP2 on the DFT code's bands in r²SCAN+U without spin–orbit coupling, whose gap is 0.08 eV. They are averaged over the carriers in all of a band edge's valleys at 300 K, with one relaxation time. Below, k is in the reciprocal axes of the conventional cell. The figures in these notes are only a guide, and aren't given as values.", "Values are capped at 50 mₑ. A heavier mass is only rough, and the interpolation's noise can make it far too light.", "These masses can depend strongly on the U, and with the same U two codes differed by a quarter in one of our tests. Real carriers in such a crystal may hop as small polarons, which are left out.", "The remaining notes are on the crystal's structure and ground state.", "In our tests on oxides, the gap in r²SCAN with a U missed measured ones by 0.5 eV on average, and was about as often too wide as too narrow.", "r²SCAN+U can choose the wrong magnetic order, or give one to a crystal that really has none."], "caution": "Some of these results are doubtful; see the notes after them.", "values": {"electron_mass_mₑ": null, "hole_mass_mₑ": null}, "structure": {"cell": {"a": 7.128, "b": 6.671, "c": 6.456, "beta": 91.4}, "sites": [["Ce", "2a", 0, 0, 0], ["Ta", "4i", 0.4772, 0, 0.7375], ["V", "2c", 0, 0, 0.5], ["O", "4i", 0.3124, 0, 0.5007], ["O", "4i", 0.3291, 0, 0.9855], ["O", "8j", 0.0094, 0.2106, 0.7176]], "relaxed_in": "r²SCAN+U (U = 1 eV on Ce and 1 eV on V)", "starting_structure": "a calculated one from the Alexandria database"}, "ground_state": {"method": "r²SCAN+U", "program": "dft", "energy_above_hull_meV_per_atom": 145, "magnetic_order": "ferromagnetic", "kind_of_order_is_decided_in_this_method": false}, "notes_on_the_results": {"notes": ["Electrons, whose edge lies at the zone-boundary point k = (1, 0, 0): 4.25 mₑ along c, 5.65 along b and 70 along a, with a harmonic mean of 7.03. Their density-of-states mass, that of one band with both spins which would hold as many carriers as all their valleys do, is 4.63 mₑ. At the edge's own wavevector, the next band of its spin lies 0.56 eV higher. Among the states within 0.1 eV of the edge, that vertical distance falls to about 0.42 eV. The other spin's edge lies about 0.52 eV higher.", "Holes, whose edge lies at Γ: 24.0 mₑ normal to the ab plane, 41.8 along b and 220 along a, with a harmonic mean of 42.8. Their density-of-states mass, that of one band with both spins which would hold as many carriers as all their valleys do, is 18.9 mₑ. At the edge's own wavevector, the next band of its spin lies 1.23 eV lower. Among the states within 0.1 eV of the edge, that vertical distance falls to about 0.95 eV. The other spin's edge lies about 2.79 eV lower.", "With a gap under 0.1 eV the masses are unsure, since a slight error in the levels could close it, or change a light mass greatly.", "The remaining notes are on the crystal's structure and ground state.", "The magnetic order is undecided, since the lowest states are too close to rank with confidence."]}, "run_times": {"this_property": ["r²SCAN+U single point with band energies, 6 runs (12 atoms, 600 k-points, spin-polarised): from 41 s (bands at 171 k-points) to 2.4 min (bands at 1 k-point) on 16 vCPUs, summing to 6.8 min.", "BoltzTraP2, band interpolation and Boltzmann transport (12 atoms, 2 bands, 245 irreducible k-points): 5 s on 4 vCPUs (AMD EPYC).", "Together these used 1.8 vCPU-hours."]}}